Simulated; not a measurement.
{"formula": "CsBaUCl6", "space_group": "P-31c", "property": "orbital make-up of the electronic states", "method": {"name": "r²SCAN+U (U = 1 eV on uranium), with Löwdin's projections of the states", "program": "dft", "known_error": "We haven't tested it with a U on an f shell, and without a U another choice of orbitals often changes a share by 10 to 60% of itself, and typically moves a centre by 0.1 eV, or by 0.3 for an early metal's d and 0.7 for a metal's p."}, "notes": ["The DFT code projects the states on free atoms' orbitals, made orthogonal by Löwdin's method, and our own script averages over energy, so counts and shares are approximate.", "A shell's centre is the mean energy of the middle 80% of its filled states, over all its element's atoms, and its marks are the means around their 10% and 90% points. Its count includes its share of the bonds, so a formally empty shell has one too.", "Energies are from the valence-band top, and states are counted down to −12 eV, or −17 for Cs 5p, Ba 5p, U 6d and Cl 3p. A shell may have gaps between its marks, so its centre is a mean and needn't be a level. Weight in a distant band can pull a mark far out, and the centre too.", "The U lowers the filled states of the shell that it acts on and raises the empty ones, so these figures depend on its size.", "In reality the 5f states of U are much changed by spin–orbit coupling and by correlation, which are left out, so their figures are only a rough guide.", "The shares of the highest filled and the lowest empty state are means over any states that are degenerate with them. Those within 0.3 eV can differ, since a flatter band nearby can outweigh that state.", "The rest of the states lies in shells that aren't named, such as most elements' outer s, or in no orbital, as between the atoms. Most metals' empty p shells aren't projected on, so their neighbours' counts and shares take in part of that weight.", "The empty d shell of Ba is projected on for the shares, and not for the counts.", "The empty d shell of Cs isn't projected on, so the other atoms' shares take in part of that weight.", "The d shells of Ba and U are wide enough to take in part of the neighbours' states, so their weight in the filled states can be too high.", "These states are calculated without spin–orbit coupling, which would split Ba 5p and Cs 5p.", "The remaining notes are on the crystal's structure and ground state.", "The ground state's moments on uranium are the spins alone, without the orbital moments that spin–orbit coupling brings. The real moments on uranium, and their order, may be quite different, or they may vanish.", "In our tests on UO₂, CeO₂ and CeF₃, the gap in r²SCAN+U was about 1 to 3 eV too narrow (against the measured gaps in Chen and Kaltsoyannis, J. Phys. Chem. C 126, 11426, 2022; Lukens et al., Chemical Science, 2023; and Itoh et al., Journal of Luminescence, 2009).", "With spin–orbit coupling a gap in r²SCAN+U is usually too narrow, so it needn't be nearer the real one than the gap without.", "r²SCAN+U can choose the wrong magnetic order, or give one to a crystal that really has none."], "caution": "The crystal's structure or ground state is in some doubt; see the notes after the results.", "values": {"filled_shells": {"Cs 5p": {"electrons_per_atom": 6.0, "centre_eV": -8.91, "lower_mark_eV": -8.9, "upper_mark_eV": -8.9}, "Ba 5p": {"electrons_per_atom": 6.0, "centre_eV": -13.49, "lower_mark_eV": -14.1, "upper_mark_eV": -13.4}, "U 6d": {"electrons_per_atom": 1.6, "centre_eV": null, "lower_mark_eV": null, "upper_mark_eV": -4.1}, "U 5f": {"electrons_per_atom": 3.2, "centre_eV": -0.06, "lower_mark_eV": -2.1, "upper_mark_eV": 0.0}, "Cl 3p": {"electrons_per_atom": 5.6, "centre_eV": -4.0, "lower_mark_eV": -4.7, "upper_mark_eV": -3.5}}, "shares_within_0.3_eV_of_the_valence_band_top_percent": {"U 5f": 96, "Cl 3p": 3}, "shares_within_0.3_eV_of_the_conduction_band_bottom_percent": {"U 5f": 77, "U 6d": 8, "Ba 5d": 7, "Cl 3p": 4, "the rest": 5}, "shares_of_the_highest_filled_state_percent": {"U 5f": 96, "Cl 3p": 4}, "shares_of_the_lowest_empty_state_percent": {"U 5f": 57, "U 6d": 19, "Ba 5d": 15, "Cl 3p": 4, "the rest": 5}, "other_spins_edge_below_the_valence_band_top_eV": 3.39, "other_spins_edge_above_the_conduction_band_bottom_eV": 0.2, "top_and_bottom_have_opposite_spins": false}, "structure": {"cell": {"a": 7.853, "c": 13.962}, "sites": [["Cs", "2b", 0, 0, 0], ["Ba", "2c", "1/3", "2/3", 0.25], ["U", "2d", "2/3", "1/3", 0.25], ["Cl", "12i", 0.028, 0.3875, 0.6384]], "relaxed_in": "r²SCAN+U (U = 1 eV on uranium)", "starting_structure": "a calculated one from the Alexandria database"}, "ground_state": {"method": "r²SCAN+U", "program": "dft", "energy_above_hull_meV_per_atom": 63, "magnetic_order": "ferromagnetic", "kind_of_order_is_decided_in_this_method": false}, "notes_on_the_results": {"notes": ["Part of U 6d lies far down, among the s bands, which pull its lower mark down to −16.3 eV, and can pull its centre too, which comes out at −6.58 eV, so neither is given as a value.", "The highest energy at which Cs 5p holds most of the states is −8.89 eV, and the next band begins 3.80 eV above that. The highest energy at which Ba 5p holds most of the states is −13.44 eV, and the next band begins 4.50 eV above that.", "The remaining notes are on the crystal's structure and ground state.", "The magnetic order is undecided, since the lowest states are too close to rank with confidence. The spins lie 7.9 Å or more apart and hardly couple, so they would be paramagnetic at all but the lowest temperatures.", "The electrons with a U may settle in several states, and this is the lowest that a search found in this cell."]}, "run_times": {"this_property": ["r²SCAN+U single point with density of states, 2 runs (18 atoms, 48 k-points, 256-point k-mesh for the density of states, spin-polarised): 88 to 99 s each on 16 vCPUs (Intel Xeon).", "Of these, the runs added for the analysis of the shells (methods run: r²SCAN+U) used 23 vCPU-minutes.", "Of these, the runs added for the analysis of the band edges (methods run: r²SCAN+U) used 26 vCPU-minutes.", "A calculation may also rest on runs that weren't added for it."]}}